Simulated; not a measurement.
{"formula": "Ba2AmWO6", "space_group": "C2/m", "property": "relaxed structure and formation energy", "method": {"name": "r²SCAN+U (U = 3 eV on W)", "program": "dft", "known_error": "On oxides and halides with a U in our tests, it missed measured formation enthalpies by 0.03 eV per atom and volumes by 1% on average."}, "notes": ["DFT took every step of the relaxation. No distortion of lower symmetry was looked for, except any that an order of spins or orbitals brings, so the crystal may be unstable against one.", "The values with spin–orbit coupling rest on a further run, with no atom moved and the spins started along c. All the others leave it out.", "The hull is built from a list of measured and predicted phases of these elements, in the same method. Most of those were relaxed by a learned potential and then loosely by DFT, which in a few left the potential's cell as it was.", "The energies of the metals with a U, and of O₂, F₂ and Cl₂, each have a shift that is fitted to measured formation enthalpies.", "The density takes Am's mass number as 243.", "A label such as O1 counts that element's sites, in the structure's order.", "The crystal's structure is within 0.1 Å of space group I4/m.", "Nearly all the compounds of Am from which the hull is built are copies of like elements' compounds, so a missing competing phase is likelier than usual.", "A partly filled 5f shell has several states in r²SCAN, and a calculation can end in one that is up to 0.1 eV per atom above the lowest, with another gap and another ranking of the magnetic orders. An order of the 5f electrons can distort a crystal far more here than it really does: in our tests it strained a cubic one by 3.5%. In our tests against measurement, r²SCAN bound trivalent americium too weakly, by about 0.8 eV for each Am atom, and tetravalent by 0.4. So it can make americium divalent where it really isn't.", "The moments on americium are the spins alone, without the orbital moment. In trivalent americium, the usual kind, the orbital moment cancels the spin, so americium may really have no moment.", "Americium has no stable isotope, so this crystal is radioactive.", "Its gap is called direct or indirect in the zone of the magnetic cell, which is twice as large as the crystal's primitive cell and folds its bands. r²SCAN puts the filled 5f levels of americium too high and the empty ones too low, so the real gap may be much wider than r²SCAN's, as it was by 1.5 to 2 eV in our tests of three dioxides.", "Its two gaps alone don't show whether spin–orbit coupling has inverted the bands.", "The formation energy isn't corrected for spin–orbit coupling.", "With spin–orbit coupling a gap in r²SCAN+U is usually too narrow, unless the bands are inverted, so it needn't be nearer the real one than the gap without.", "The magnetic orders were compared without spin–orbit coupling, which is strong on W, and can change which is lowest.", "r²SCAN+U can choose the wrong magnetic order, or give one to a crystal that really has none."], "caution": "Some of these results are doubtful; see the notes after them.", "values": {"formation_energy_eV_per_atom": -2.954, "energy_above_hull_meV_per_atom": 20, "band_gap_eV": 0.39, "gap_is_direct": false, "least_direct_gap_eV": 0.41, "density_g_per_cm3": 8.52, "volume_Å3_per_atom": 15.54, "magnetic_order": "antiferromagnetic", "kind_of_order_is_decided_in_this_method": true, "net_moment_μB_per_formula_unit": 0.0, "band_gap_with_spin_orbit_eV": 0.15, "dimensions_of_bonding": 3, "is_polar": false, "nearest_neighbours_Å": {"W–O": 1.92, "Am–O": 2.27, "Ba–O": 2.79}, "neighbours": {"Ba": "12 O at 2.79 to 3.30 Å [distorted BaO₁₂ cuboctahedron]", "Am": "6 O (2 at 2.27, 2 at 2.32 and 2 at 2.36 Å) [AmO₆ octahedron]", "W": "6 O (2 at 1.92 and 4 at 2.02 Å) [WO₆ octahedron]", "O1": "1 W at 2.02 Å, 1 Am at 2.32 Å and 4 Ba (2 at 2.99 and 2 at 3.00 Å)", "O2": "1 W at 1.92 Å, 1 Am at 2.36 Å and 4 Ba (2 at 2.84 and 2 at 3.26 Å)", "O3": "1 W at 2.02 Å, 1 Am at 2.27 Å and 4 Ba (2 at 2.79 and 2 at 3.30 Å)"}, "shortest_distances_of_other_pairs_Å": {"Ba–W": 3.68, "Ba–Am": 3.69}, "lowest_mixture_of_other_formulas": [{"formula": "Ba2WO5", "space_group": "Pnma", "share_of_atoms": 0.4, "formation_energy_eV_per_atom": -2.924, "structure_is_from": "the Materials Project"}, {"formula": "Ba3WO6", "space_group": "P1", "share_of_atoms": 0.333, "formation_energy_eV_per_atom": -2.936, "structure_is_by_analogy": true}, {"formula": "Am2O3", "space_group": "Ia-3", "share_of_atoms": 0.25, "formation_energy_eV_per_atom": -3.304}, {"formula": "W", "share_of_atoms": 0.017}], "energy_above_that_mixture_meV_per_atom": 20}, "structure": {"cell": {"a": 8.468, "b": 8.671, "c": 5.981, "beta": 134.94}, "sites": [["Ba", "4g", 0, 0.2523, 0], ["Am", "2c", 0, 0, 0.5], ["W", "2d", 0, 0.5, 0.5], ["O", "4h", 0, 0.2675, 0.5], ["O", "4i", 0.2378, 0, 0.053], ["O", "4i", 0.3057, 0, 0.5815]], "relaxed_in": "r²SCAN+U (U = 3 eV on W)", "before_relaxation": {"source": "a calculated one, made by putting other elements into a structure from the Materials Project or the Crystallography Open Database, with its cell estimated from like compounds, by learned potentials and a fit to DFT's volumes", "space_group": "I4/m", "cell": {"a": 6.027, "c": 8.598}, "sites": [["Ba", "4d", 0, 0.5, 0.25], ["Am", "2a", 0, 0, 0], ["W", "2b", 0, 0, 0.5], ["O", "4e", 0, 0, 0.2739], ["O", "8h", 0.2367, 0.3124, 0]]}}, "notes_on_the_results": {"notes": ["The crystal's relaxation began in space group I4/m with 10 atoms in the primitive cell, and didn't keep that symmetry.", "Through its 12 O, Ba shares faces with 6 Ba, 4 Am and 4 W, and corners with 12 Ba. Through its 6 O, Am shares faces with 8 Ba, and corners with 6 W. Through its 6 O, W shares faces with 8 Ba, and corners with 6 Am.", "The formation energy is relative to bcc Ba, distorted double hcp Am (antiferromagnetic in r²SCAN, unlike the real metal), W's fitted energy and O₂'s fitted energy.", "Another structure of this formula, one built by analogy with a form of Ba₂SrWO₆, in space group R-3, is level with the crystal, and has nearly the same volume.", "The lowest calculated mixture of competing phases rests on the fitted energy of W, with which that metal's compounds are usually off by 0.1 eV for each of its atoms, and seldom by over 0.3. Alloys and other metal-rich compounds of W are left out in r²SCAN+U, and one of them might lower the mixture.", "Against the structure on which the magnetic orders were first compared, the lowest one's relaxation shifts atoms by up to 0.07 Å.", "Occupations of the d shells' natural orbitals, out of 1 for each spin, with U = 3 eV on W: W, majority 0.93, 0.39, 0.36, 0.34, 0.31 and minority 0.37, 0.35, 0.27, 0.26, 0.23.", "The electrons with a U may settle in several states, and this is the lowest that a search found in this cell. The orbitals with a U have less symmetry than the starting structure, and the atoms were free to follow."]}, "run_times": {"relaxation_and_ground_state": ["r²SCAN+U single point, 14 runs (spin-polarised): from 32 s to 1.7 min (both of those: 10 atoms, 4×4×4 k-mesh) on 4 vCPUs (Intel Xeon), summing to 13 min.", "r²SCAN+U single point, 11 runs (spin-polarised): from 18 s (20 atoms, 100 k-points, light settings) to 4.4 min (40 atoms, 128 k-points) on 16 vCPUs, summing to 16 min.", "r²SCAN+U search for the lowest filling of the orbitals, 3 runs (spin-polarised, light settings): from 41 s (20 atoms, 8 k-points) to 4.8 min (10 atoms, 16 k-points) on 4 vCPUs (Intel Xeon), summing to 9.6 min.", "r²SCAN+U relaxation, 6 runs (spin-polarised): from 36 s (10 atoms, 6×6×6 k-mesh, 5 steps) to 23 min (40 atoms, 72 k-points, 11 steps) on 16 vCPUs, summing to 40 min.", "r²SCAN+U single point with band energies, 4 runs (20 atoms, spin-polarised): from 45 s (36 k-points, bands at 13 k-points) to 3.5 min (256 k-points, bands at 150 k-points) on 16 vCPUs (Intel Xeon), summing to 8.8 min.", "r²SCAN+U+SOC single point with band energies, 2 runs (20 atoms, 36 k-points): 2.4 min (bands at 13 k-points) and 10 min (with a search for the band edges over many further k-points) on 16 vCPUs (AMD EPYC).", "Together these used 22 vCPU-hours."]}}